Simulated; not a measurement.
{"formula": "Co2Sn3S3", "space_group": "R-3", "property": "elastic stiffness", "method": {"name": "r²SCAN, from the stresses under strains of about 1% with the atoms relaxed, at 0 K", "program": "dft", "known_error": "In our tests of r²SCAN on semiconductors and insulators without moments, the bulk modulus was typically 6% from the measured one (167 crystals), and the shear modulus 4%, mostly too high (57)."}, "notes": ["The constants are the independent ones, in Voigt's notation, with x along a and y in the plane of a and b.", "The first three moduli are a polycrystal's, as Hill's means of Reuss's and Voigt's bounds, and they give the sound speeds and the Debye temperature. The hydrostatic bulk modulus is a single crystal's, in the limit of zero pressure. The minimum conductivity is Cahill's estimate of what vibrations alone would carry in the same solid fully disordered, at high temperature, and isn't the crystal's.", "An elastically stable crystal can still have unstable vibrations.", "The values leave out spin–orbit coupling."], "values": {"bulk_modulus_GPa": 99.3, "shear_modulus_GPa": 68.4, "young_modulus_GPa": 167, "poisson_ratio": 0.22, "elastically_stable": true, "elastic_constants_GPa": {"C11": 185, "C12": 49.5, "C13": 60.3, "C33": 183, "C44": 75.7, "C14": 12.8, "C15": 1.2}, "density_g_per_cm3": 6.29, "hydrostatic_bulk_modulus_GPa": 99.3, "bulk_modulus_bounds_GPa": [99.3, 99.3], "shear_modulus_bounds_GPa": [67.3, 69.5], "universal_anisotropy_index": 0.16, "bulk_over_shear_modulus": 1.45, "young_moduli_along_x_y_z_GPa": [157, 157, 152], "linear_compressibilities_along_x_y_z_per_TPa": [3.44, 3.44, 3.19], "longitudinal_sound_speed_km_per_s": 5.51, "transverse_sound_speed_km_per_s": 3.3, "mean_sound_speed_km_per_s": 3.65, "debye_temperature_K": 408, "minimum_lattice_thermal_conductivity_W_per_m_K": 0.95}, "structure": {"cell": {"a": 11.955, "c": 14.602}, "sites": [["Co", "6c", 0, 0, 0.2379], ["Co", "18f", -0.0003, 0.4944, 0.2372], ["Sn", "18f", 0.0106, 0.1714, 0.3399], ["Sn", "18f", 0.0617, 0.6058, 0.6059], ["S", "18f", 0.0114, 0.1744, 0.834], ["S", "18f", 0.0545, 0.6053, 0.1044]], "relaxed_in": "r²SCAN", "starting_structure": "a calculated one from the Alexandria database"}, "ground_state": {"method": "r²SCAN", "program": "dft", "energy_above_hull_meV_per_atom": 0, "magnetic_order": "none"}, "notes_on_the_results": {"notes": ["The remaining notes are on the crystal's structure and ground state.", "At its size, the gap in r²SCAN is typically 20 to 40% too narrow, by our tests, and can be under half the real one."]}, "run_times": {"this_property": ["r²SCAN relaxation in a fixed cell for the elastic constants, 3 runs (32 atoms, 108 k-points, 4 steps): 62 to 88 s each on 16 vCPUs, summing to 3.7 min.", "r²SCAN relaxation in a fixed cell for the elastic constants (32 atoms, 108 k-points, 4 steps): 7 s on one H100 GPU.", "Together these used 59 vCPU-minutes and 7 s of an H100."]}}